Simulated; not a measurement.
{"material": "amorphous Al₀.₇Ge₀.₃O₁.₆₅ on Ge", "family": "amorphous insulators on silicon, germanium and other cubic channels", "design": {"channel": "Ge", "host": "Al", "guest": "Ge", "share": 0.3, "nitrogen": 0}, "what": "one periodic stack of amorphous Al₀.₇Ge₀.₃O₁.₆₅ and Ge(001), with two interfaces", "formula": "Al40Ge105O110", "method": "A stack is periodic, with two abrupt interfaces on Ge(001), and has no native oxide, interlayer, hydrogen or fixed charge. The insulator has just enough extra anions to take the electrons of the faces' cut bonds. The insulator was melted and quenched between the faces by the learned potential PET-MAD, with every mass set to 25 u, under restraints that keep the channel whole, its back bonds free of anions, the anions apart and the film unpolarised. Then r²SCAN relaxed it for up to about eight steps at one k-point, with the channel's inner planes held, and lined up the two sides by the potentials at their atoms. The insulator's edges are medians over 5 cells of the glass alone, which PET-MAD quenched and r²SCAN relaxed. They are from PBE0 with 1/ε∞ of exact exchange, in one snapshot of PET-MAD's zero-point and 300 K vibrations. The channel's edges are HSE06's at r²SCAN's lattice, with the valence edge raised as spin–orbit coupling raises r²SCAN's. The code is our DFT code, but for the channel's lattice and spin–orbit shift and the glass's ε∞, which are VASP's.", "check_against_measurements": {"summary": "This method failed its check, against internal photoemission from one group on 12 channels and photoemission from seven groups on silicon. Between channels, a change in the insulator's conduction edge over the channel's valence edge was 0.68 eV off (root mean square), where 0.5 was allowed and predicting no change gives 0.70. A change of insulator was 0.69 eV off for electrons, against 0.64, and 0.87 for holes, against 0.92. Without silica, both were about twice as far off as predicting no change. Against internal photoemission, the conduction edges of insulators other than silica lay 0.5 eV too low on silicon, on average, and 0.5 eV too high on germanium. Barriers for holes were 0.7 eV too high on average, and Al₂O₃'s and HfO₂'s on silicon 0.9 to 2.3 eV too high. Nine of the alloy channels weren't compared, SiGe among them. The channel's gap, which the barrier for electrons subtracts, is unchecked, as are the density, the permittivity and the bonds.", "properties": {}}, "caveats": ["The potential feels no long-range field, and it sets where the ions near the interface end up, and so the interface's dipole. Melting eight pairs again in r²SCAN moved their mean barriers by up to 0.7 eV, and the standard errors leave that out.", "A stack has a gap if r²SCAN gives it over 0.3 eV at its one k-point. The others are averaged in, and the mean is unsound if they are the majority.", "By our own rule, a cell is partly crystallised if its cations' strongest Bragg peak is over half a perfect crystal's. Glassy ones have 0.15 to 0.4 of it, and some lie between.", "The hybrid's gaps of these glasses can miss those of real films by about 2 eV either way. Silica's is 9.9 eV against a measured 8.9 (Afanas'ev and Stesmans, 2000)."], "against_photoemission": "This very pair wasn't compared. In the check's Al₂O₃ on Ge, the insulator's conduction edge over the channel's valence edge is 0.58 eV above one group's measured value, and the barrier for holes is 0.48 eV above what follows from that group's gap of the insulator. This design may miss by another amount.", "this_stack": {"electron_barrier_ev": 2.016, "hole_barrier_ev": 4.021, "r2scan_gap_at_one_k_point_ev": 0.87}, "mean_of_all_stacks": {"electron_barrier_ev": 2.532, "hole_barrier_ev": 3.505, "percent_with_a_gap": 80.0}, "partly_crystallised": false, "strongest_bragg_peak_of_the_cations": 0.175, "mean_atom_of_the_channel_faces": {"bonds_to_insulator_anions": 2.062, "bonds_to_insulator_cations": 0.188, "bonds_along_the_face": 0.0, "share_with_under_four_bonds": 0.062}, "largest_force_left_ev_angstrom": 0.153, "quench_ps": 14.1, "structure_from_learned_potential": {"lattice_angstrom": [[11.361, 0.0, 0.0], [0.0, 11.361, 0.0], [0.0, 0.0, 33.416]], "sites_fractional": [["Ge", 0.0526, 0.9893, 0.466], ["Ge", 0.2624, 0.1966, 0.4474], ["Ge", 0.0418, 0.5008, 0.4167], ["Ge", 0.223, 0.736, 0.4209], ["Ge", 0.5268, 0.0111, 0.415], ["Ge", 0.7413, 0.2141, 0.4248], ["Ge", 0.479, 0.5172, 0.4281], ["Ge", 0.8272, 0.7881, 0.4355], ["Ge", 0.1517, 0.3448, 0.3824], ["Ge", 0.376, 0.1359, 0.3826], ["Ge", 0.108, 0.901, 0.3881], ["Ge", 0.3705, 0.6321, 0.3785], ["Ge", 0.6199, 0.3757, 0.3893], ["Ge", 0.8968, 0.1026, 0.3835], ["Ge", 0.6556, 0.8636, 0.385], ["Ge", 0.89, 0.6303, 0.3849], ["Ge", 0.9993, 0.2499, 0.3406], ["Ge", 0.2508, 0.002, 0.3423], ["Ge", 0.0052, 0.7589, 0.3411], ["Ge", 0.2496, 0.4954, 0.3396], ["Ge", 0.504, 0.257, 0.3407], ["Ge", 0.7554, 0.0018, 0.3397], ["Ge", 0.5085, 0.7548, 0.3414], ["Ge", 0.7495, 0.5023, 0.3448], ["Ge", 0.125, 0.125, 0.2975], ["Ge", 0.375, 0.375, 0.2975], ["Ge", 0.125, 0.625, 0.2975], ["Ge", 0.375, 0.875, 0.2975], ["Ge", 0.625, 0.125, 0.2975], ["Ge", 0.875, 0.375, 0.2975], ["Ge", 0.625, 0.625, 0.2975], ["Ge", 0.875, 0.875, 0.2975], ["Ge", 0.0, 0.0, 0.255], ["Ge", 0.25, 0.25, 0.255], ["Ge", 0.0, 0.5, 0.255], ["Ge", 0.25, 0.75, 0.255], ["Ge", 0.5, 0.0, 0.255], ["Ge", 0.75, 0.25, 0.255], ["Ge", 0.5, 0.5, 0.255], ["Ge", 0.75, 0.75, 0.255], ["Ge", 0.125, 0.375, 0.2125], ["Ge", 0.375, 0.125, 0.2125], ["Ge", 0.125, 0.875, 0.2125], ["Ge", 0.375, 0.625, 0.2125], ["Ge", 0.625, 0.375, 0.2125], ["Ge", 0.875, 0.125, 0.2125], ["Ge", 0.625, 0.875, 0.2125], ["Ge", 0.875, 0.625, 0.2125], ["Ge", 0.0, 0.25, 0.17], ["Ge", 0.25, 0.0, 0.17], ["Ge", 0.0, 0.75, 0.17], ["Ge", 0.25, 0.5, 0.17], ["Ge", 0.5, 0.25, 0.17], ["Ge", 0.75, 0.0, 0.17], ["Ge", 0.5, 0.75, 0.17], ["Ge", 0.75, 0.5, 0.17], ["Ge", 0.125, 0.125, 0.1275], ["Ge", 0.375, 0.375, 0.1275], ["Ge", 0.125, 0.625, 0.1275], ["Ge", 0.375, 0.875, 0.1275], ["Ge", 0.625, 0.125, 0.1275], ["Ge", 0.875, 0.375, 0.1275], ["Ge", 0.625, 0.625, 0.1275], ["Ge", 0.875, 0.875, 0.1275], ["Ge", 0.0015, 0.9986, 0.0889], ["Ge", 0.2473, 0.258, 0.0841], ["Ge", 0.9942, 0.5025, 0.0841], ["Ge", 0.2534, 0.7509, 0.0865], ["Ge", 0.4992, 0.0057, 0.0822], ["Ge", 0.7503, 0.2497, 0.0826], ["Ge", 0.5012, 0.4957, 0.0827], ["Ge", 0.7437, 0.7576, 0.0857], ["Ge", 0.1185, 0.3774, 0.0401], ["Ge", 0.3745, 0.1379, 0.0414], ["Ge", 0.131, 0.884, 0.0489], ["Ge", 0.3671, 0.6232, 0.0427], ["Ge", 0.6307, 0.3746, 0.0367], ["Ge", 0.8841, 0.1165, 0.0452], ["Ge", 0.6311, 0.885, 0.0389], ["Ge", 0.8844, 0.6512, 0.0455], ["Ge", 0.0252, 0.2128, 0.0014], ["Ge", 0.2396, 0.0143, 0.0052], ["Ge", 0.0184, 0.778, 0.9997], ["Ge", 0.2018, 0.5425, 0.002], ["Ge", 0.4739, 0.2761, 0.993], ["Ge", 0.7997, 0.9728, 0.9982], ["Ge", 0.5177, 0.733, 0.0031], ["Ge", 0.7537, 0.5317, 0.0048], ["Ge", 0.8957, 0.3175, 0.5771], ["O", 0.8277, 0.4914, 0.9609], ["Al", 0.6366, 0.6795, 0.4961], ["O", 0.9698, 0.9745, 0.7273], ["Ge", 0.7893, 0.571, 0.5644], ["O", 0.9699, 0.343, 0.5299], ["O", 0.0057, 0.3398, 0.6121], ["Ge", 0.4809, 0.7294, 0.6357], ["O", 0.5078, 0.0886, 0.7677], ["O", 0.6632, 0.2082, 0.8211], ["O", 0.4599, 0.2012, 0.4963], ["O", 0.1288, 0.6784, 0.8947], ["Al", 0.1703, 0.0078, 0.6413], ["Al", 0.3955, 0.8786, 0.9334], ["O", 0.3629, 0.5646, 0.5387], ["O", 0.3757, 0.1702, 0.576], ["O", 0.5045, 0.378, 0.5568], ["Al", 0.5078, 0.5285, 0.5628], ["Al", 0.5932, 0.8939, 0.5583], ["Ge", 0.3502, 0.238, 0.6214], ["Al", 0.9139, 0.9961, 0.6757], ["O", 0.3695, 0.9608, 0.8209], ["O", 0.1243, 0.2967, 0.6785], ["Al", 0.4868, 0.9798, 0.8578], ["Al", 0.8737, 0.9571, 0.911], ["Al", 0.5525, 0.7576, 0.724], ["O", 0.6334, 0.1043, 0.4465], ["O", 0.2056, 0.9497, 0.5943], ["Al", 0.5905, 0.6387, 0.93], ["O", 1.0, 0.422, 0.4636], ["O", 0.0576, 0.0444, 0.8033], ["Al", 0.6149, 0.3521, 0.8146], ["Al", 0.7053, 0.1033, 0.8556], ["O", 0.2621, 0.3632, 0.6146], ["Al", 0.3333, 0.335, 0.7662], ["O", 0.4853, 0.7505, 0.9499], ["O", 0.287, 0.208, 0.7932], ["O", 0.8322, 0.3289, 0.8989], ["Al", 0.5492, 0.0797, 0.4935], ["Ge", 0.585, 0.6483, 0.813], ["O", 0.1652, 0.1223, 0.7361], ["Al", 0.4502, 0.4976, 0.8732], ["O", 0.1037, 0.5144, 0.6719], ["O", 0.492, 0.6043, 0.6069], ["O", 0.6484, 0.5767, 0.5393], ["O", 0.3578, 0.4908, 0.7763], ["O", 0.628, 0.5027, 0.8013], ["O", 0.782, 0.6856, 0.5992], ["Ge", 0.9198, 0.3956, 0.9343], ["O", 0.016, 0.9191, 0.8892], ["Al", 0.5203, 0.9725, 0.7328], ["O", 0.2552, 0.5412, 0.9522], ["Al", 0.1638, 0.5195, 0.905], ["Al", 0.2305, 0.2029, 0.6976], ["Ge", 0.0727, 0.4316, 0.8125], ["O", 0.6108, 0.2192, 0.7089], ["Al", 0.7161, 0.9181, 0.794], ["Al", 0.9095, 0.0496, 0.77], ["O", 0.9102, 0.5836, 0.5333], ["O", 0.5858, 0.8018, 0.5194], ["Al", 0.2915, 0.803, 0.7014], ["O", 0.916, 0.9024, 0.4571], ["O", 0.1133, 0.8392, 0.9613], ["O", 0.1074, 0.9273, 0.5106], ["Ge", 0.2657, 0.6197, 0.7711], ["O", 0.6965, 0.7526, 0.8216], ["O", 0.4826, 0.8502, 0.5959], ["Al", 0.1259, 0.9725, 0.7288], ["O", 0.1555, 0.5438, 0.5152], ["O", 0.56, 0.0039, 0.6847], ["Ge", 0.0762, 0.4106, 0.7096], ["Al", 0.5174, 0.2384, 0.8902], ["O", 0.0631, 0.438, 0.9347], ["O", 0.5306, 0.37, 0.8606], ["O", 0.6327, 0.9762, 0.8363], ["Al", 0.496, 0.3208, 0.6945], ["O", 0.6287, 0.8674, 0.7532], ["O", 0.3085, 0.4535, 0.8899], ["O", 0.1545, 0.3821, 0.756], ["O", 0.1247, 0.5858, 0.7946], ["O", 0.9723, 0.8384, 0.578], ["O", 0.0728, 0.6286, 0.9962], ["O", 0.4251, 0.8514, 0.7253], ["O", 0.1363, 0.5527, 0.5968], ["Ge", 0.2229, 0.6079, 0.5595], ["Al", 0.7193, 0.0881, 0.5792], ["O", 0.3804, 0.4007, 0.9942], ["Ge", 0.8768, 0.34, 0.7627], ["Ge", 0.4071, 0.2743, 0.538], ["O", 0.526, 0.4618, 0.7087], ["O", 0.4552, 0.1369, 0.8554], ["Al", 0.1048, 0.876, 0.5592], ["O", 0.3254, 0.716, 0.8055], ["Al", 0.2607, 0.8538, 0.805], ["O", 0.3596, 0.453, 0.4542], ["O", 0.6461, 0.1374, 0.6205], ["O", 0.4731, 0.2835, 0.6455], ["O", 0.8712, 0.9244, 0.8073], ["Al", 0.5164, 0.4879, 0.758], ["O", 0.7018, 0.6282, 0.8948], ["O", 0.9227, 0.4397, 0.7996], ["Al", 0.946, 0.2722, 0.4817], ["O", 0.0303, 0.0517, 0.6488], ["O", 0.4492, 0.2829, 0.9365], ["O", 0.2113, 0.881, 0.7573], ["O", 0.7895, 0.4283, 0.585], ["O", 0.5812, 0.727, 0.6747], ["O", 0.1047, 0.2898, 0.8259], ["O", 0.4903, 0.6328, 0.8529], ["O", 0.5469, 0.6028, 0.4639], ["Al", 0.0713, 0.6643, 0.8426], ["O", 0.9541, 0.2049, 0.7676], ["O", 0.7728, 0.7086, 0.4751], ["O", 0.7764, 0.8509, 0.8973], ["O", 0.3681, 0.9414, 0.5316], ["O", 0.4656, 0.9754, 0.4638], ["Al", 0.0088, 0.4892, 0.5121], ["O", 0.8038, 0.0978, 0.6845], ["O", 0.2598, 0.6621, 0.7222], ["O", 0.2236, 0.0344, 0.4568], ["O", 0.2752, 0.3381, 0.5229], ["O", 0.8383, 0.1793, 0.5693], ["O", 0.1217, 0.8164, 0.83], ["Ge", 0.8451, 0.8269, 0.6055], ["Al", 0.3733, 0.4373, 0.942], ["Ge", 0.7852, 0.7281, 0.8677], ["O", 0.8093, 0.0489, 0.9505], ["O", 0.3478, 0.9359, 0.9789], ["O", 0.8918, 0.8598, 0.9768], ["O", 0.3526, 0.2818, 0.7165], ["Al", 0.8067, 0.1868, 0.9194], ["Al", 0.3357, 0.8764, 0.5762], ["O", 0.0145, 0.1394, 0.4718], ["Ge", 0.1267, 0.4233, 0.6287], ["O", 0.6149, 0.0458, 0.5397], ["O", 0.7988, 0.2705, 0.4692], ["Al", 0.0091, 0.9246, 0.8327], ["O", 0.2245, 0.7606, 0.5615], ["O", 0.6539, 0.1731, 0.9017], ["O", 0.5018, 0.9438, 0.906], ["O", 0.1294, 0.6164, 0.4382], ["O", 0.2733, 0.1297, 0.6523], ["O", 0.7261, 0.3252, 0.7661], ["Al", 0.3991, 0.1131, 0.8054], ["O", 0.7504, 0.0622, 0.7683], ["O", 0.195, 0.919, 0.6843], ["O", 0.6387, 0.6311, 0.9825], ["O", 0.0788, 0.5084, 0.8589], ["O", 0.8605, 0.8648, 0.6547], ["Ge", 0.1355, 0.8267, 0.9102], ["O", 0.4985, 0.3294, 0.778], ["O", 0.7338, 0.9248, 0.5846], ["O", 0.132, 0.1118, 0.981], ["O", 0.2764, 0.8711, 0.9002], ["Ge", 0.6588, 0.1129, 0.6709], ["Al", 0.2931, 0.472, 0.4995], ["Al", 0.3208, 0.9282, 0.4828], ["O", 0.3401, 0.7669, 0.6511], ["O", 0.9232, 0.2523, 0.9609], ["Al", 0.6467, 0.1829, 0.7625], ["O", 0.9219, 0.7009, 0.8486], ["O", 0.8463, 0.0836, 0.8788], ["O", 0.4975, 0.5186, 0.9243], ["Al", 0.1191, 0.1844, 0.7867], ["O", 0.9253, 0.4075, 0.7186], ["O", 0.5335, 0.6515, 0.7623], ["O", 0.2897, 0.7885, 0.4642]]}, "structure_after_r2scan": {"lattice_angstrom": [[11.361, 0.0, 0.0], [0.0, 11.361, 0.0], [0.0, 0.0, 33.416]], "sites_fractional": [["Ge", 0.0451, 0.9887, 0.4749], ["Ge", 0.2494, 0.1999, 0.4437], ["Ge", 0.0387, 0.4945, 0.4162], ["Ge", 0.2181, 0.7298, 0.4205], ["Ge", 0.5244, 0.0066, 0.4139], ["Ge", 0.7365, 0.2079, 0.4248], ["Ge", 0.4803, 0.5135, 0.4268], ["Ge", 0.8303, 0.7845, 0.4345], ["Ge", 0.1503, 0.3413, 0.3831], ["Ge", 0.3728, 0.1298, 0.383], ["Ge", 0.1094, 0.8866, 0.3817], ["Ge", 0.3696, 0.6298, 0.3776], ["Ge", 0.617, 0.3703, 0.3876], ["Ge", 0.8952, 0.1011, 0.3829], ["Ge", 0.6559, 0.8617, 0.3855], ["Ge", 0.8884, 0.6232, 0.3851], ["Ge", 0.9991, 0.2482, 0.3405], ["Ge", 0.2507, 0.9995, 0.3405], ["Ge", 0.0005, 0.7503, 0.3391], ["Ge", 0.247, 0.4927, 0.3394], ["Ge", 0.4993, 0.2514, 0.3403], ["Ge", 0.7541, 0.0005, 0.3395], ["Ge", 0.5072, 0.754, 0.3407], ["Ge", 0.747, 0.4993, 0.3438], ["Ge", 0.125, 0.125, 0.2975], ["Ge", 0.375, 0.375, 0.2975], ["Ge", 0.125, 0.625, 0.2975], ["Ge", 0.375, 0.875, 0.2975], ["Ge", 0.625, 0.125, 0.2975], ["Ge", 0.875, 0.375, 0.2975], ["Ge", 0.625, 0.625, 0.2975], ["Ge", 0.875, 0.875, 0.2975], ["Ge", 0.0, 0.0, 0.255], ["Ge", 0.25, 0.25, 0.255], ["Ge", 0.0, 0.5, 0.255], ["Ge", 0.25, 0.75, 0.255], ["Ge", 0.5, 0.0, 0.255], ["Ge", 0.75, 0.25, 0.255], ["Ge", 0.5, 0.5, 0.255], ["Ge", 0.75, 0.75, 0.255], ["Ge", 0.125, 0.375, 0.2125], ["Ge", 0.375, 0.125, 0.2125], ["Ge", 0.125, 0.875, 0.2125], ["Ge", 0.375, 0.625, 0.2125], ["Ge", 0.625, 0.375, 0.2125], ["Ge", 0.875, 0.125, 0.2125], ["Ge", 0.625, 0.875, 0.2125], ["Ge", 0.875, 0.625, 0.2125], ["Ge", 0.0, 0.25, 0.17], ["Ge", 0.25, 0.0, 0.17], ["Ge", 0.0, 0.75, 0.17], ["Ge", 0.25, 0.5, 0.17], ["Ge", 0.5, 0.25, 0.17], ["Ge", 0.75, 0.0, 0.17], ["Ge", 0.5, 0.75, 0.17], ["Ge", 0.75, 0.5, 0.17], ["Ge", 0.125, 0.125, 0.1275], ["Ge", 0.375, 0.375, 0.1275], ["Ge", 0.125, 0.625, 0.1275], ["Ge", 0.375, 0.875, 0.1275], ["Ge", 0.625, 0.125, 0.1275], ["Ge", 0.875, 0.375, 0.1275], ["Ge", 0.625, 0.625, 0.1275], ["Ge", 0.875, 0.875, 0.1275], ["Ge", 0.0021, 0.9973, 0.0891], ["Ge", 0.2474, 0.2568, 0.0843], ["Ge", 0.9933, 0.5023, 0.0837], ["Ge", 0.253, 0.7508, 0.0864], ["Ge", 0.4999, 0.0038, 0.0826], ["Ge", 0.7499, 0.2482, 0.0831], ["Ge", 0.5009, 0.494, 0.0827], ["Ge", 0.744, 0.756, 0.0854], ["Ge", 0.1163, 0.373, 0.0398], ["Ge", 0.3702, 0.1305, 0.0418], ["Ge", 0.1255, 0.8787, 0.0479], ["Ge", 0.366, 0.6201, 0.0427], ["Ge", 0.6276, 0.3682, 0.0363], ["Ge", 0.8828, 0.114, 0.0457], ["Ge", 0.6284, 0.8806, 0.0381], ["Ge", 0.8775, 0.6458, 0.0436], ["Ge", 0.0225, 0.2074, 0.0012], ["Ge", 0.2342, 0.0102, 0.0051], ["Ge", 0.0121, 0.7689, 0.9998], ["Ge", 0.2039, 0.5357, 0.0029], ["Ge", 0.4666, 0.2687, 0.994], ["Ge", 0.7955, 0.9725, 0.9991], ["Ge", 0.5149, 0.7264, 0.0032], ["Ge", 0.7477, 0.5232, 0.0045], ["Ge", 0.8854, 0.3072, 0.577], ["O", 0.821, 0.4861, 0.9599], ["Al", 0.637, 0.6764, 0.4951], ["O", 0.9595, 0.9607, 0.7278], ["Ge", 0.7788, 0.5603, 0.5647], ["O", 0.9605, 0.3377, 0.5303], ["O", 0.9949, 0.3282, 0.6121], ["Ge", 0.4704, 0.719, 0.6358], ["O", 0.4971, 0.0743, 0.7675], ["O", 0.6548, 0.1934, 0.8206], ["O", 0.4601, 0.196, 0.4968], ["O", 0.1198, 0.6658, 0.8943], ["Al", 0.1601, 0.9937, 0.6427], ["Al", 0.3865, 0.8673, 0.9331], ["O", 0.3549, 0.5582, 0.5383], ["O", 0.3645, 0.1619, 0.5748], ["O", 0.495, 0.372, 0.5562], ["Al", 0.5002, 0.5223, 0.5617], ["Al", 0.5863, 0.8811, 0.5586], ["Ge", 0.3393, 0.2246, 0.6212], ["Al", 0.9018, 0.9827, 0.6769], ["O", 0.3591, 0.9469, 0.8206], ["O", 0.1144, 0.282, 0.6776], ["Al", 0.4764, 0.9661, 0.8576], ["Al", 0.8649, 0.9423, 0.9161], ["Al", 0.543, 0.7427, 0.7241], ["O", 0.6291, 0.0978, 0.4463], ["O", 0.1989, 0.9365, 0.5964], ["Al", 0.58, 0.6275, 0.9306], ["O", 0.9929, 0.4181, 0.4637], ["O", 0.0472, 0.0304, 0.8036], ["Al", 0.6028, 0.3368, 0.815], ["Al", 0.6973, 0.0888, 0.8559], ["O", 0.2519, 0.3499, 0.6135], ["Al", 0.3195, 0.3215, 0.7657], ["O", 0.4761, 0.74, 0.9501], ["O", 0.2755, 0.1933, 0.7927], ["O", 0.8241, 0.3181, 0.8991], ["Al", 0.5426, 0.0713, 0.4935], ["Ge", 0.5769, 0.6328, 0.8128], ["O", 0.1532, 0.108, 0.7358], ["Al", 0.4401, 0.4845, 0.8733], ["O", 0.0925, 0.4996, 0.6717], ["O", 0.4839, 0.5969, 0.6058], ["O", 0.6414, 0.5678, 0.5374], ["O", 0.3462, 0.4765, 0.7757], ["O", 0.619, 0.487, 0.801], ["O", 0.7633, 0.672, 0.6002], ["Ge", 0.9112, 0.3846, 0.9349], ["O", 0.0063, 0.9061, 0.8903], ["Al", 0.5115, 0.9577, 0.7329], ["O", 0.2483, 0.5313, 0.9519], ["Al", 0.1552, 0.5082, 0.9059], ["Al", 0.2197, 0.1892, 0.6978], ["Ge", 0.0592, 0.4182, 0.8142], ["O", 0.5994, 0.2035, 0.7087], ["Al", 0.7055, 0.9032, 0.7942], ["Al", 0.8987, 0.0348, 0.7707], ["O", 0.8991, 0.5762, 0.5334], ["O", 0.5718, 0.7898, 0.5195], ["Al", 0.2808, 0.7891, 0.7025], ["O", 0.946, 0.8931, 0.4472], ["O", 0.1096, 0.8233, 0.9609], ["O", 0.0619, 0.9312, 0.5219], ["Ge", 0.2532, 0.6046, 0.7715], ["O", 0.687, 0.7392, 0.8214], ["O", 0.4717, 0.8403, 0.5955], ["Al", 0.1152, 0.9576, 0.73], ["O", 0.1478, 0.5364, 0.515], ["O", 0.5529, 0.9878, 0.6848], ["Ge", 0.066, 0.3948, 0.7093], ["Al", 0.5059, 0.2249, 0.8906], ["O", 0.0548, 0.4261, 0.935], ["O", 0.5187, 0.3556, 0.8606], ["O", 0.6222, 0.9637, 0.8358], ["Al", 0.4856, 0.3056, 0.6944], ["O", 0.619, 0.8523, 0.7533], ["O", 0.2983, 0.4408, 0.8897], ["O", 0.1464, 0.3648, 0.7547], ["O", 0.1125, 0.5697, 0.795], ["O", 0.9684, 0.8038, 0.5873], ["O", 0.0748, 0.6208, 0.9985], ["O", 0.4159, 0.8369, 0.7252], ["O", 0.1266, 0.5378, 0.5958], ["Ge", 0.2147, 0.5978, 0.5598], ["Al", 0.7127, 0.0739, 0.5789], ["O", 0.3738, 0.3929, 0.9941], ["Ge", 0.8659, 0.3247, 0.7625], ["Ge", 0.3992, 0.267, 0.5373], ["O", 0.5151, 0.4464, 0.7086], ["O", 0.444, 0.1235, 0.8552], ["Al", 0.0903, 0.8611, 0.5659], ["O", 0.3116, 0.7012, 0.8059], ["Al", 0.2489, 0.8398, 0.806], ["O", 0.3635, 0.4526, 0.455], ["O", 0.6382, 0.1198, 0.6203], ["O", 0.4628, 0.2676, 0.6453], ["O", 0.8606, 0.911, 0.8076], ["Al", 0.5059, 0.4725, 0.758], ["O", 0.6877, 0.6171, 0.894], ["O", 0.911, 0.4245, 0.7995], ["Al", 0.9373, 0.2706, 0.4821], ["O", 0.0171, 0.0301, 0.6477], ["O", 0.4403, 0.2711, 0.937], ["O", 0.2017, 0.8658, 0.7579], ["O", 0.7783, 0.4172, 0.5846], ["O", 0.5719, 0.7143, 0.6745], ["O", 0.0941, 0.2761, 0.8257], ["O", 0.4781, 0.6173, 0.8512], ["O", 0.5648, 0.6015, 0.4576], ["Al", 0.0595, 0.6512, 0.8432], ["O", 0.9439, 0.1899, 0.7676], ["O", 0.7744, 0.7257, 0.4781], ["O", 0.7689, 0.8396, 0.8974], ["O", 0.3537, 0.9343, 0.5303], ["O", 0.4567, 0.9716, 0.4622], ["Al", 0.0005, 0.4834, 0.5127], ["O", 0.7958, 0.0893, 0.6845], ["O", 0.2474, 0.6478, 0.7227], ["O", 0.1971, 0.0067, 0.4585], ["O", 0.2688, 0.3298, 0.5198], ["O", 0.8285, 0.1692, 0.5681], ["O", 0.1087, 0.8035, 0.8302], ["Ge", 0.8316, 0.8096, 0.609], ["Al", 0.3646, 0.426, 0.9421], ["Ge", 0.7748, 0.7165, 0.8684], ["O", 0.7888, 0.0457, 0.9513], ["O", 0.3385, 0.933, 0.9767], ["O", 0.8907, 0.8689, 0.9728], ["O", 0.342, 0.2673, 0.7162], ["Al", 0.7957, 0.1763, 0.9191], ["Al", 0.326, 0.8682, 0.5748], ["O", 0.0012, 0.1358, 0.4731], ["Ge", 0.1174, 0.4097, 0.6285], ["O", 0.6088, 0.0318, 0.5393], ["O", 0.7908, 0.2684, 0.4689], ["Al", 0.9968, 0.9128, 0.8343], ["O", 0.2138, 0.7509, 0.5613], ["O", 0.644, 0.1629, 0.9005], ["O", 0.4938, 0.9303, 0.9055], ["O", 0.1288, 0.6087, 0.4372], ["O", 0.2621, 0.1165, 0.6522], ["O", 0.7158, 0.3098, 0.7649], ["Al", 0.3885, 0.0996, 0.8053], ["O", 0.74, 0.0463, 0.7676], ["O", 0.185, 0.9055, 0.6854], ["O", 0.632, 0.6224, 0.9822], ["O", 0.0666, 0.495, 0.86], ["O", 0.8368, 0.8536, 0.6578], ["Ge", 0.1276, 0.8144, 0.91], ["O", 0.4869, 0.3151, 0.7781], ["O", 0.7293, 0.9099, 0.5837], ["O", 0.1281, 0.1075, 0.9799], ["O", 0.2687, 0.8568, 0.8989], ["Ge", 0.65, 0.0982, 0.6711], ["Al", 0.287, 0.4672, 0.4987], ["Al", 0.3163, 0.918, 0.4811], ["O", 0.3301, 0.7513, 0.6523], ["O", 0.9168, 0.243, 0.9614], ["Al", 0.6371, 0.1678, 0.7625], ["O", 0.9095, 0.6846, 0.8483], ["O", 0.837, 0.0686, 0.8802], ["O", 0.4881, 0.5073, 0.9239], ["Al", 0.1081, 0.1706, 0.7866], ["O", 0.9154, 0.3912, 0.7183], ["O", 0.5241, 0.6361, 0.7622], ["O", 0.2843, 0.7765, 0.4646]]}, "definitions": "The barrier for holes is the channel's valence edge less the insulator's, and that for electrons is the insulator's conduction edge less the channel's. By our own rule, the glass's valence edge passes over one filled level for every 20 anions, which in oxides usually puts it 0.2 to 0.7 eV under the highest, and with nitrogen can put it further. Its conduction edge passes over up to as many empty levels that are spread over fewer than ten atoms.", "run_times": ["r²SCAN and HSE06 on the channel's crystal in our DFT code (8 atoms): 44 s on 16 vCPUs (Intel Xeon).", "melt, quench and vibrations of the glass with PET-MAD, 6 runs (122 atoms): 4,022 to 5,899 s each on 4 vCPUs (AMD EPYC).", "r²SCAN relaxation of the glass in our DFT code, 5 runs (122 atoms): 102 to 635 s each on 16 vCPUs (AMD EPYC, Intel Xeon).", "levels of the glass in our DFT code, once with HSE06 and twice with dielectric-dependent PBE0, 5 runs (122 atoms): 272 to 422 s each on 16 vCPUs (AMD EPYC).", "r²SCAN relaxation of the glass in our DFT code, with no result: 557 s on 16 vCPUs (Intel Xeon).", "melt and quench of the insulator on the channel with PET-MAD, 10 runs (255 atoms): 673 to 1,696 s each on 16 vCPUs (AMD EPYC, Intel Xeon).", "r²SCAN relaxation of the stack in our DFT code, 10 runs (255 atoms): 208 to 568 s each on 16 vCPUs (AMD EPYC, Intel Xeon)."]}